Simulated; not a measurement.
{"formula": "Ba3Pd4Ge2", "space_group": "C2/m", "property": "relaxed structure and formation energy", "method": {"name": "r²SCAN", "program": "dft", "known_error": "On alloys and other crystals with few anions or none in our tests, it missed measured formation enthalpies by 0.05 eV per atom and volumes by 1.5% on average. Its competing phases and elements may have used any of our builds. Put on one zero, their energies agreed within 0.13 meV per atom in nine of ten, but about one magnetic run in fifty ended in another state."}, "notes": ["A learned potential took the relaxation's first steps, and DFT finished it. No distortion of lower symmetry was looked for, except any that an order of spins or orbitals brings, so the crystal may be unstable against one.", "The hull is built from a list of measured and predicted phases of these elements, in the same method. Most of those were relaxed by a learned potential and then loosely by DFT, which in a few left the potential's cell as it was.", "In our tests the cohesive energies of 22 transition metals missed by 0.4 eV per atom on average, and a compound carries its elements' errors in proportion.", "The states at the Fermi level are averaged over about 0.1 eV.", "A label such as Ba1 counts that element's sites, in the structure's order.", "The formation energy is relative to bcc Ba, fcc Pd (ferromagnetic in r²SCAN, unlike the real metal; the moments lower that metal by about 10 meV per Pd atom) and diamond Ge.", "Our list of phases has no other structure of this formula, so none was compared."], "values": {"formation_energy_eV_per_atom": -0.669, "energy_above_hull_meV_per_atom": 95, "cohesive_energy_eV_per_atom": 4.03, "band_gap_eV": 0.0, "states_at_fermi_level_per_eV_per_atom": 0.61, "unenhanced_sommerfeld_coefficient_mJ_per_K2_per_mol_of_atoms": 1.44, "density_g_per_cm3": 7.23, "volume_Å3_per_atom": 25.07, "magnetic_order": "none", "dimensions_of_bonding": 3, "is_polar": false, "nearest_neighbours_Å": {"Pd–Ge": 2.55, "Ba–Pd": 3.28}, "neighbours": {"Ba1": "8 Pd (2 at 3.30, 4 at 3.48 and 2 at 3.54 Å), 6 Ge (2 at 3.71 and 4 at 3.85 Å) and 4 Ba at 4.10 Å", "Ba2": "6 Pd at 3.28 to 3.41 Å, 4 Ge (2 at 3.51 and 2 at 3.79 Å) and 5 Ba (1 at 3.78, 2 at 3.90 and 2 at 4.10 Å)", "Pd1": "2 Ge at 2.69 Å, 2 Pd at 2.75 and 2.97 Å and 6 Ba at 3.28 to 3.54 Å", "Pd2": "3 Ge (1 at 2.55 and 2 at 2.59 Å), 3 Pd (1 at 2.75 and 2 at 2.76 Å) and 4 Ba (1 at 3.29, 1 at 3.30 and 2 at 3.48 Å)", "Ge": "5 Pd (1 at 2.55, 2 at 2.59 and 2 at 2.69 Å) and 7 Ba at 3.51 to 3.85 Å"}, "lowest_mixture_of_other_formulas": [{"formula": "BaPdGe", "space_group": "P2_13", "share_of_atoms": 0.667, "formation_energy_eV_per_atom": -0.822, "structure_is_by_analogy": true}, {"formula": "BaPd2", "space_group": "Fd-3m", "share_of_atoms": 0.333, "formation_energy_eV_per_atom": -0.648, "structure_is_from": "the Materials Project"}], "energy_above_that_mixture_meV_per_atom": 95}, "structure": {"cell": {"a": 11.535, "b": 4.494, "c": 8.939, "beta": 103.14}, "sites": [["Ba", "2a", 0, 0, 0], ["Ba", "4i", 0.3793, 0, 0.6117], ["Pd", "4i", 0.091, 0, 0.6471], ["Pd", "4i", 0.2637, 0, 0.9156], ["Ge", "4i", 0.317, 0, 0.2089]], "relaxed_in": "r²SCAN", "before_relaxation": {"source": "a calculated one from the Alexandria database", "space_group": "C2/m", "cell": {"a": 11.723, "b": 4.481, "c": 9.085, "beta": 103.28}, "sites": [["Ba", "2a", 0, 0, 0], ["Ba", "4i", 0.3793, 0, 0.6128], ["Pd", "4i", 0.09, 0, 0.6454], ["Pd", "4i", 0.2642, 0, 0.9145], ["Ge", "4i", 0.3181, 0, 0.2082]]}}, "notes_on_the_results": {"notes": ["No lower state came from starting with parallel or opposed spins."]}, "run_times": {"relaxation_and_ground_state": ["The learned potential PET-MAD, first guess at the structure, which DFT may not use (9 atoms): 10 s on 4 vCPUs (Intel Xeon).", "r²SCAN single point, 3 runs (9 atoms): from 14 s (160 k-points, light settings) to 16 s (162 k-points, light settings) on 4 vCPUs, summing to 46 s.", "r²SCAN single point, 9 runs: from 7 s (9 atoms, 162 k-points, spin-polarised, light settings) to 15 s (18 atoms, 80 k-points, spin-polarised, light settings) on 16 vCPUs (AMD EPYC), summing to 90 s.", "r²SCAN relaxation (9 atoms, 200 k-points, 6 steps): 15 s on 16 vCPUs (AMD EPYC).", "r²SCAN single point with band energies (9 atoms, 200 k-points, bands at 264 k-points): 18 s on 16 vCPUs (AMD EPYC).", "Together these used 37 vCPU-minutes."]}}